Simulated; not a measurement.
{"formula": "Ni3AgSb8", "space_group": "R-3", "property": "Bader charges", "method": {"name": "r²SCAN, with Bader's analysis of the density", "program": "our DFT code", "known_error": "In our tests on over 100 crystals, our DFT code's and VASP's mean charges of an element differed by 0.01 e in the median, and by about 0.3 e at most, in perchlorates, where our DFT code's match a calculation with all the electrons."}, "notes": ["A Bader charge is not an oxidation state: in a salt it's usually smaller, and in an alloy it also counts how the atoms share the space.", "Our own script averages the atoms' charges, and gives any maximum of the density on a bond between two like atoms of a non-metal or metalloid to those atoms.", "Electrons between the atoms, as in an electride, count as an atom's unless the density has a maximum there.", "The values leave out spin–orbit coupling."], "values": {"mean_charges_e": {"Ni": -0.26, "Ag": -0.25, "Sb": 0.13}, "mean_basin_volumes_Å3": {"Ni": 14.2, "Ag": 20.0, "Sb": 24.8}}, "structure": {"cell": {"a": 9.067, "c": 10.994}, "sites": [["Ni", "9d", 0.5, 0, 0.5], ["Ag", "3b", 0, 0, 0.5], ["Sb", "6c", 0, 0, 0.1313], ["Sb", "18f", 0.0072, 0.2697, 0.6301]], "relaxed_in": "r²SCAN", "starting_structure": "a calculated one, made by putting other elements into a structure from the Materials Project or the Crystallography Open Database and relaxing it with the learned potential PET-OMat"}, "ground_state": {"method": "r²SCAN", "program": "our DFT code", "energy_above_hull_meV_per_atom": 68, "magnetic_order": "none"}, "run_times": {"this_property": ["Our DFT code, r²SCAN single point with Bader charges (12 atoms, 432 k-points): 19 s on 16 vCPUs (AMD EPYC)."]}}